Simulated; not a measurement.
{"formula": "NiMn2Te6", "space_group": "P-31m", "property": "orbital make-up of the electronic states", "method": {"name": "r²SCAN+rVV10, with Löwdin's projections of the states", "program": "our DFT code", "known_error": "In our tests on 61 crystals, our DFT code and VASP agreed within 0.05 eV on a centre and 1 point on a share nine times in ten, but another choice of orbitals often changes a share by 10 to 60% of itself, and typically moves a centre by 0.1 eV, or by 0.3 for an early metal's d and 0.7 for a metal's p."}, "notes": ["Our DFT code projects the states on free atoms' orbitals, made orthogonal by Löwdin's method, and our own script averages over energy, so counts and shares are approximate.", "A shell's centre is the mean energy of the middle 80% of its filled states, over all its element's atoms, and its marks are the means around their 10% and 90% points. Its count includes its share of the bonds, so a formally empty shell has one too.", "Energies are from the Fermi level, and states are counted down to −12 eV, or −17 for Te 5s and Te 5p. A shell may have gaps between its marks, so its centre is a mean and needn't be a level. Weight in a distant band can pull a mark far out, and the centre too.", "Densities of states are of both spins, and are converged to about 5%, except beside narrow peaks and in dips. Those at the Fermi level are averaged over about 0.1 eV, so beside a steep edge they take in its tail.", "The rest of the states lies in shells that aren't named, such as most elements' outer s, or in no orbital, as between the atoms. Most metals' empty p shells aren't projected on, so their neighbours' counts and shares take in part of that weight.", "These states are calculated without spin–orbit coupling, which would split Te 5p.", "The remaining notes are on the crystal's structure and ground state.", "r²SCAN+rVV10 can give a metal moments that are too large, or that the real one lacks, and can choose the wrong order."], "values": {"filled_shells": {"Ni 3d": {"electrons_per_atom": 8.8, "centre_eV": -2.61, "lower_mark_eV": -3.9, "upper_mark_eV": -1.5}, "Mn 3d": {"electrons_per_atom": 5.5, "centre_eV": -3.4, "lower_mark_eV": -4.7, "upper_mark_eV": -1.7}, "Te 5s": {"electrons_per_atom": 1.9, "centre_eV": -11.49, "lower_mark_eV": -12.6, "upper_mark_eV": -8.0}, "Te 5p": {"electrons_per_atom": 4.3, "centre_eV": -3.14, "lower_mark_eV": -5.3, "upper_mark_eV": -0.9}}, "states_at_the_fermi_level_per_eV_per_atom": 0.39, "mean_states_per_eV_per_atom_in_ranges_from_the_fermi_level": {"−1.5 to 0 eV": 0.52, "−0.3 to 0 eV": 0.38, "0 to 0.3 eV": 0.44, "0 to 1.5 eV": 0.68}, "shares_at_the_fermi_level_percent": {"Te 5p": 73, "Mn 3d": 12, "Ni 3d": 9, "Te 5s": 2, "the rest": 5}, "states_at_the_fermi_level_per_eV_per_atom_of_its_element": {"Ni 3d": 0.32, "Mn 3d": 0.2, "Te 5s": 0.012, "Te 5p": 0.43}}, "structure": {"cell": {"a": 6.765, "c": 5.751}, "sites": [["Ni", "1a", 0, 0, 0], ["Mn", "2c", "1/3", "2/3", 0], ["Te", "6k", 0.3212, 0, 0.2485]], "relaxed_in": "r²SCAN+rVV10", "starting_structure": "a calculated one from the Alexandria database"}, "ground_state": {"method": "r²SCAN+rVV10", "program": "our DFT code", "energy_above_hull_meV_per_atom": 36, "magnetic_order": "ferromagnetic"}, "notes_on_the_results": {"notes": ["Within 1.5 eV of the Fermi level the density of states, per eV and atom and averaged over about 0.1 eV, is highest (1.16) at the upper end of that range. Within 1.5 eV of the Fermi level it is lowest (0.38) at −0.05 eV."]}, "run_times": {"this_property": ["Our DFT code, r²SCAN+rVV10 single point with density of states (9 atoms, 6×6×6 k-mesh, 1,452-point k-mesh for the density of states, spin-polarised): 50 s on 16 vCPUs (AMD EPYC)."]}}